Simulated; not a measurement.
{"formula": "Sr2BiScO6", "space_group": "P2_1/c", "property": "point defect", "of": {"defect": "W on Bi's site"}, "method": {"name": "r²SCAN supercell at one k-point, searched from several starting structures in PBEsol, relaxed in VASP, given its energies by single points in our DFT code, corrected for its size, and set against HSE06's band edges", "program": "VASP 6.6.1 for the supercells' structures, with our DFT code for their energies, our DFT code for the band edges and the permittivity, and pydefect 0.10.1 for the correction", "known_error": "Twenty donors' levels were 0.15 eV from measured ones on average, but the seven deeper than 0.1 eV were 0.4 off and the worst 1.4; formation energies were 0.5 eV off for Schottky and Frenkel pairs, nearly all in halides, and a like calculation of neutral oxygen vacancies was 0.8 eV off. All those tests but the oxygen vacancies' had VASP's energies for the supercells, and not our DFT code's. The cells weren't relaxed again in our DFT code, which would usually change the energies only slightly."}, "notes": ["Charges from +1 to −1 were calculated, in a supercell of 80 atoms whose images lie 11.6 Å apart. There, at one mean-value k-point, away from Γ, VASP relaxed seven defect structures with PBEsol, and then, with r²SCAN, the best at each charge that the defect held. A relaxation stops, often at its first step in the second functional, once it is predicted to gain under 4 meV more in the first or 8 meV in the second, and that gain is counted. One that runs out of steps may have up to 50 meV left. The size correction (after Kumagai and Oba) uses a static permittivity of 19 to 22 by axis.", "Where W has a partly filled d or f shell, its levels are less sure, since r²SCAN misplaces such a shell.", "Only the nearest neighbours are listed, so longer bonds may be left out. In such a compound of Bi, HSE06's gap may be too wide as well as too narrow, and the levels' depths err with it. The edges' error also passes into the formation energies of charged states, and of those with a shallow or localised carrier.", "The remaining notes are on the crystal's structure and ground state.", "The gap in r²SCAN is typically 20 to 30% too narrow, by our tests."], "caution": "Some of these results are doubtful; see the notes after them.", "values": {"host_band_gap_eV": 3.71, "stable_charges": null, "transition_levels": [{"charges": "+1/0", "above_valence_band_eV": null, "below_conduction_band_eV": null}], "formation_energy_with_fermi_level_at_valence_band_top_eV": {"+1": -2.75, "0": null}, "formation_energy_with_fermi_level_in_mid_gap_eV": -0.9, "growth_for_these_energies": {"favours_the_defect": "most", "chemical_potentials_from_elements_at_0_K_eV": {"W": -7.41, "Bi": -1.47}, "in_equilibrium_with": ["solid SrSc₂O₄ from the Materials Project", "solid SrBi₂O₄ from the Materials Project", "solid Sr₃WO₆ from the Materials Project", "solid Sr₇W₄O₁₉ from the Materials Project"]}}, "structure": {"cell": {"a": 5.784, "b": 5.827, "c": 10.031, "beta": 125.2}, "sites": [["Sr", "4e", 0.2572, 0.0334, 0.7501], ["Bi", "2a", 0, 0, 0], ["Sc", "2d", 0.5, 0, 0.5], ["O", "4e", 0.1758, 0.0187, 0.2499], ["O", "4e", 0.2512, 0.7135, 0.0391], ["O", "4e", 0.3257, 0.2134, 0.0391]], "relaxed_in": "r²SCAN", "starting_structure": "a calculated one from the Alexandria database"}, "ground_state": {"method": "r²SCAN", "program": "our DFT code", "energy_above_hull_meV_per_atom": 0, "magnetic_order": "none"}, "notes_on_the_results": {"notes": ["Aligned by the mean electrostatic potential, HSE06's valence-band top lies 0.75 eV below r²SCAN's, and its conduction-band bottom 0.35 eV above r²SCAN's, whose gap is 2.60 eV with the supercell's settings. These values leave out spin–orbit coupling, which widens the ground state's gap by 0.04 eV. Unless it is said below, a deep level stays put while those edges move, so its depth changes by that edge's shift.", "The formation energies and levels are from single points in our DFT code with r²SCAN, at the same k-point, on the structures that VASP relaxed: the perfect cell's and the defect's at charges of +1 and −1. The elements' energies are our DFT code's too, as the chemical potentials are. The structures, the spins, the orbitals that decide which states count and the trapped electron's binding are VASP's. So are r²SCAN's own gap and band edges above.", "The level (+1/0) isn't settled: at a charge of 0, the search for a trapped electron found only one that has at most a quarter of its orbital on any one atom, and whose depth this method can't give. Such a carrier can still be a small polaron that one atom shares with its neighbours. By r²SCAN or r²SCAN+rVV10, with the self-interaction taken out, most that we examined had over two thirds of their orbital on seven atoms.", "At a charge of +1, it has 6 O at 1.94 Å, where Bi had 6 O at 2.10 Å. At a charge of −1, it has 6 O at 1.94 Å, where Bi had 6 O at 2.10 Å.", "These further numbers aren't settled. At a charge of 0 the search for a trapped electron found one that is bound by 0.72 eV, but only 24% of it lies on its leading atom. The distortion that traps the electron costs 0.96 eV, so that its light would peak at 2.02 eV.", "At a charge of −1, but for the move of the conduction-band bottom to HSE06's, electrons are bound hardly more deeply than in the perfect crystal, if at all, and may lie on the host. So that charge isn't counted. Whether a charge more negative than 0 is stable isn't known, since that turns on an energy that this method can't give.", "These numbers aren't settled, and are only for information. The charges that came out stable are +1 and −1. With the Fermi level at the valence-band top, the formation energy came out at 0.93 eV or less at a charge of 0 and 3.61 eV at −1. A bound isn't a run's energy, but that of the next charge with a weakly bound carrier added. Counted from the valence-band top, the runs put the level (+1/−1) at 3.18 eV.", "O₂ is taken as no richer than at 1000 K and 1 bar, and all else is at 0 K. With the Fermi level less than 2.75 eV above the valence-band top its energy is below zero, so it would form until it had pushed the Fermi level back."]}, "run_times": {"this_property": ["Our DFT code, r²SCAN single point, 4 runs: from 10 s (20 atoms, 36 k-points) to 2.1 min (80 atoms, 1 k-point, charged cell) on 4 vCPUs (Intel Xeon), summing to 5.0 min.", "Our DFT code, HSE06 single point with band energies (20 atoms, 36 k-points, bands at 5 k-points): 91 s on 16 vCPUs (Intel Xeon).", "Our DFT code, r²SCAN single point with band energies (20 atoms, 64 k-points, bands at 4 k-points): 52 s on 4 vCPUs (Intel Xeon).", "Our DFT code, r²SCAN DFPT Γ-point phonons, permittivity and Born charges with their ground state (20 atoms, 60 k-points, 144-point k-mesh for the field's response in a reduced basis): 12 min on 16 vCPUs (Intel Xeon).", "pydefect, finite-size charge corrections, 11 runs: 2 to 3 s each on 4 vCPUs (AMD EPYC), summing to 28 s.", "Its runs, timed or not, include those on the perfect crystal, and any on an element, but not those behind its hull of competing phases."]}}